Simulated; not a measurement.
{"formula": "LaMn2GeP", "space_group": "I4mm", "property": "core-level shift in X-ray photoemission", "of": {"line": "P 2p", "reference": "CoP, in space group 62"}, "method": {"name": "r²SCAN without spin–orbit coupling, with a core electron lifted to the Fermi level on one atom in a supercell of 80 atoms, and the valence electrons relaxed (ΔSCF). Our own script subtracts the reference crystal's result", "program": "VASP 6.6.1", "known_error": "Our only tests on magnets were ten lines of Fe, Co, Ni, NiO, Co₃Sn₂S₂, CuBi₂O₄ and VN (to which r²SCAN gives moments), of which divalent Cu's lay 1.5 eV below the measured one, and the others from 0.7 below to 0.4 above, while in ionic oxides without moments most lines were about 1 eV too high."}, "notes": ["The spins were started in the crystal's antiferromagnetic order. The reference, CoP, is calculated with no moments allowed, so any shift includes what the moments themselves do.", "A positive shift is a higher binding energy than the reference's. The initial-state part is from the level's depth in the ground state, and the screening part is positive where the hole is screened less well than in the reference. Satellites, vibrations and surfaces are left out.", "The level's depth is from the crystal's own cell, and the screening part from two runs of the supercell with the same settings, with the hole and without. There the hole's atom is a species of its own, and the others may have softer PAW files.", "The reference was calculated at its measured structure.", "The remaining notes are on the crystal's structure and ground state.", "r²SCAN can give a metal moments that are too large, or that the real one lacks, and can choose the wrong order.", "r²SCAN's large moments on Mn made several metals' volumes over 5% too large in our tests."], "structure": {"cell": {"a": 4.088, "c": 11.198}, "sites": [["La", "2a", 0, 0, 0], ["Mn", "4b", 0, 0.5, 0.2453], ["Ge", "2a", 0, 0, 0.3758], ["P", "2a", 0, 0, 0.6254]], "relaxed_in": "r²SCAN", "starting_structure": "a calculated one from the Open Quantum Materials Database"}, "values": {"binding_energy_from_the_fermi_level_eV": 128.57, "binding_energy_shift_eV": -0.93, "initial_state_part_eV": -0.99, "screening_part_eV": 0.07, "counted_from": "the Fermi level", "reference_counted_from": "the Fermi level"}, "ground_state": {"method": "r²SCAN", "program": "our DFT code", "energy_above_hull_meV_per_atom": 36, "magnetic_order": "antiferromagnetic"}, "run_times": {"this_property": ["VASP, r²SCAN ground state with its core levels, 2 runs: 2.0 min (8 atoms, 924 k-points) and 9.8 min (10 atoms, 432 k-points, spin-polarised) on 16 vCPUs (AMD EPYC).", "VASP, r²SCAN ΔSCF core-level binding energy from a ground state and a core-hole run, 2 runs: 20 min (64 atoms, 3×3×3 k-mesh) and 3.9 h (80 atoms, 16 k-points, spin-polarised) on 16 vCPUs.", "Together these used 71 vCPU-hours.", "Its runs, timed or not, include those on its reference."]}}